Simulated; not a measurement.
{"formula": "C16H10N4O8Zn2", "space_group": "P2_1/c", "property": "Bader charges", "method": {"name": "r²SCAN+rVV10, with Bader's analysis of the density", "program": "our DFT code", "known_error": "In our tests on over 100 crystals, our DFT code's and VASP's mean charges of an element differed by 0.01 e in the median, and by about 0.3 e at most, in perchlorates, where our DFT code's match a calculation with all the electrons."}, "notes": ["Sites are numbered by element in the order of the structure's list, and are given only where an element's atoms differ by 0.05 e or more.", "A Bader charge is not an oxidation state: in a salt it's usually smaller, and in an alloy it also counts how the atoms share the space.", "Our own script averages the atoms' charges, and gives any maximum of the density on a bond between two like atoms of a non-metal or metalloid to those atoms.", "The remaining notes are on the crystal's structure and ground state.", "The gap in r²SCAN+rVV10 is typically 20 to 30% too narrow, by our tests."], "structure": {"cell": {"a": 11.819, "b": 8.272, "c": 8.983, "beta": 102.09}, "sites": [["Zn", "4e", 0.1228, 0.0537, 0.1276], ["C", "4e", 0.0661, 0.192, 0.8243], ["C", "4e", 0.17, 0.213, 0.4169], ["C", "4e", 0.197, 0.7092, 0.0703], ["C", "4e", 0.3141, 0.6728, 0.7557], ["C", "4e", 0.3427, 0.6663, 0.2655], ["C", "4e", 0.4244, 0.5802, 0.3808], ["C", "4e", 0.4248, 0.0888, 0.8904], ["C", "4e", 0.5014, 0.6671, 0.4922], ["O", "4e", 0.0224, 0.2409, 0.6947], ["O", "4e", 0.0344, 0.0719, 0.893], ["O", "4e", 0.2033, 0.0936, 0.3523], ["O", "4e", 0.2127, 0.2425, 0.0504], ["N", "4e", 0.2228, 0.6477, 0.6357], ["N", "4e", 0.2673, 0.5946, 0.1455], ["H", "4e", 0.1298, 0.6864, -0.029], ["H", "4e", 0.2641, 0.0242, 0.6154], ["H", "4e", 0.35, 0.5753, 0.8294], ["H", "4e", 0.3664, 0.1606, 0.8065], ["H", "4e", 0.5034, 0.7021, -0.0132]], "relaxed_in": "r²SCAN+rVV10", "starting_structure": "a measured one from the Crystallography Open Database"}, "values": {"mean_charges_e": {"Zn": 1.41, "C": 0.67, "O": -1.25, "N": -1.33, "H": 0.18}, "charges_of_unlike_sites_e": {"C1": 1.75, "C2": 1.74, "C3": 1.07, "C4": 0.45, "C5": 0.39, "C6": 0.02, "C7": -0.02, "C8": -0.01, "H1": 0.19, "H2": 0.5, "H3": 0.11, "H4": 0.05, "H5": 0.04}, "mean_basin_volumes_Å3": {"Zn": 9.5, "C": 9.1, "O": 15.8, "N": 14.6, "H": 5.7}}, "ground_state": {"method": "r²SCAN+rVV10", "program": "our DFT code", "energy_above_hull_meV_per_atom": 170, "magnetic_order": "none"}, "notes_on_the_results": {"notes": ["The basins leave out 5% of the cell, where the density is under 0.001 electrons per bohr³.", "The remaining notes are on the crystal's structure and ground state.", "Its volume ends 7% smaller and its cell's a ends 9% shorter than in the measured structure from which it began."]}, "run_times": {"this_property": ["Our DFT code, r²SCAN+rVV10 single point with Bader charges (80 atoms, 54 k-points): 68 s on 16 vCPUs (AMD EPYC)."]}}